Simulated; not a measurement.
{"formula": "Ba3Ta6Si4O26", "space_group": "P-62m", "property": "band gap", "method": {"name": "HSE06, without phonons or spin–orbit coupling, but for the values that name the coupling", "program": "dft"}, "notes": ["The change that spin–orbit coupling makes to the gap is from HSE06 made self-consistent with it."], "values": {"band_gap_eV": 4.65, "gap_type": "direct", "valence_top_at": "Γ", "conduction_bottom_at": "Γ", "least_direct_gap_eV": 4.65, "band_gap_with_spin_orbit_eV": 4.63, "least_direct_gap_with_spin_orbit_eV": 4.63}, "structure": {"cell": {"a": 9.034, "c": 7.737}, "sites": [["Ba", "3f", 0.3972, 0, 0], ["Ta", "6i", 0.7618, 0, 0.256], ["Si", "4h", "1/3", "2/3", 0.2933], ["O", "2d", "1/3", "2/3", 0.5], ["O", "3f", 0.773, 0, 0], ["O", "3g", 0.7197, 0, 0.5], ["O", "6i", 0.1786, 0, 0.2676], ["O", "12l", 0.1826, 0.6948, 0.2151]], "relaxed_in": "r²SCAN", "starting_structure": "a measured one from the Crystallography Open Database"}, "ground_state": {"method": "r²SCAN", "program": "dft", "energy_above_hull_meV_per_atom": 0, "band_gap_eV": 3.63, "band_gap_with_spin_orbit_eV": 3.6, "magnetic_order": "none"}, "notes_on_the_results": {"notes": ["The valence bands are as high at M, to within 0.01 eV."], "on_the_method": {"known_error": "In our tests on 35 oxides of early transition metals to which it gave over 4 eV, HSE06's gap was always wider than the measured one, mostly an edge of absorption, by 1.0 eV on average."}}, "run_times": {"this_property": ["HSE06 single point (39 atoms, 12 k-points): 32 s on 16 vCPUs (AMD EPYC).", "HSE06+SOC single point (39 atoms, 12 k-points): 1.9 min on 32 vCPUs (AMD EPYC).", "Together these used 69 vCPU-minutes."]}}